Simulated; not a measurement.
{"formula": "CuNbO3", "space_group": "R-3c", "property": "electric field gradients and quadrupole couplings", "method": {"name": "r²SCAN", "program": "dft", "known_error": "In our tests on 74 crystals, 83 quadrupole couplings of various elements lay typically 10% from the measured ones, and within 25% four times in five, though small ones can be far off."}, "notes": ["The gradients are for atoms at rest. Vzz is the tensor's principal value of largest size. A coupling is the size of eQVzz/h, for the isotope's tabulated quadrupole moment Q (Stone, IAEA, INDC(NDS)-0833, 2021).", "The remaining notes are on the crystal's structure and ground state.", "r²SCAN binds monovalent Cu in oxides too weakly against divalent Cu and the metal, by about 0.1 eV for each Cu atom in our test against measurement. So it makes Cu₂O unstable against CuO and Cu, though the real one is stable.", "r²SCAN puts Cu's and Ag's filled d levels too high, so such a compound's gap is typically 0.8 to 1.5 eV too narrow, and can close."], "caution": "Some of these results are doubtful; see the notes after them.", "values": {"sites": {"Cu": {"Vzz_1e21_V_per_m2": 6.23, "asymmetry": 0.0, "Vzz_axis": "along c", "isotope": "63Cu", "quadrupole_coupling_size_MHz": 33.1, "highest_NQR_line_MHz": 16.6}, "Nb": {"Vzz_1e21_V_per_m2": -3.11, "asymmetry": 0.0, "isotope": "93Nb", "quadrupole_coupling_size_MHz": 24.1, "highest_NQR_line_MHz": 4.02}, "O": {"Vzz_1e21_V_per_m2": -2.59, "asymmetry": 0.88, "isotope": "17O", "quadrupole_coupling_size_MHz": 1.6, "highest_NQR_line_MHz": 0.432}}}, "structure": {"cell": {"a": 5.179, "c": 14.231}, "sites": [["Cu", "6a", 0, 0, 0.25], ["Nb", "6b", 0, 0, 0], ["O", "18e", 0.3809, 0, 0.25]], "relaxed_in": "r²SCAN", "starting_structure": "a calculated one from the Open Quantum Materials Database"}, "ground_state": {"method": "r²SCAN", "program": "dft", "energy_above_hull_meV_per_atom": 81, "magnetic_order": "none"}, "notes_on_the_results": {"notes": ["By Löwdin's projections, Cu's d orbitals hold 9.71 electrons, and dxy + dx²−y² − (dxz + dyz)/2 − dz² is −0.12, with z along the axis of Vzz. These counts move charge from anions to cations, so they compare only between sites with like neighbours, and to about 0.03 electron. A positive imbalance makes Vzz more positive, but uneven p orbitals, which aren't counted, often outweigh it.", "Where the asymmetry is near 1, Vzz's sign and axis say little.", "The remaining notes are on the crystal's structure and ground state.", "Another structure of this formula, a measured one (COD 1530352) in space group C2/m, lies 48 meV per atom below the crystal."]}, "run_times": {"this_property": ["r²SCAN single point with electric field gradients (10 atoms, 7×7×7 k-mesh): 11 s on 4 vCPUs (AMD EPYC).", "r²SCAN single point (10 atoms, 7×7×7 k-mesh): 15 s on 4 vCPUs (AMD EPYC).", "Together these used 1.7 vCPU-minutes."]}}